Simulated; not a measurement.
{"material": "Ni2Ga3", "structure_type": "space group P-3m1", "space_group": "P-3m1 (164)", "method": "Plane-wave PAW DFT, on a perfect, fully ordered crystal. r²SCAN, PBEsol and RPBE each relaxed it at 0 K within its space group, and searched its primitive cell for a lower electronic or magnetic state. Each keeps its own lattice. The main method is r²SCAN, whose lattice and moments any further method takes, with no such search. Spin–orbit coupling is left out unless it's named. Each film or square line is a flawless single crystal at 295 K, with the bulk's bands, and with walls that are assumed to scatter every electron diffusely. Grain boundaries, liners, surface states and confinement are left out, so the narrowest widths only show that model's limit. It's solved in the relaxation-time approximation, in which each state takes the transport time of the nearest patch of the Fermi surface in the bulk's full Boltzmann solution for scattering by phonons. A mean is over 192 evenly spread orientations, as for long grains in series.", "lab_check": "This model passed its lab check on elemental metals' films. With diffuse faces the main method differed from 16 measured rises in resistivity of thin single-crystal films, of 6 elemental metals and nearly all from one laboratory, by 39% on average (12 too low), where our limit for passing is 50%, and gave about half of the one magnet's. It differed from 12 less certain values by a factor of 1.5 on average. An earlier study of this model missed a stricter limit on more films. Lines are unchecked. No compound has a firm check.", "conventional_cell_by_method": {"r²SCAN": {"a_A": 4.0196, "c_A": 4.8519}, "PBEsol": {"a_A": 4.012, "c_A": 4.845}, "RPBE": {"a_A": 4.1214, "c_A": 4.9561}}, "primitive_cell_in_r²SCAN": {"vectors_A": [[4.0196, 0.0, 0.0], [-2.0098, 3.4811, 0.0], [0.0, 0.0, 4.8519]], "fractional_sites": [["Ni", 0.3333, 0.6667, 0.142], ["Ni", 0.6667, 0.3333, 0.858], ["Ga", 0.0, 0.0, 0.0], ["Ga", 0.3333, 0.6667, 0.6406], ["Ga", 0.6667, 0.3333, 0.3594]]}, "largest_difference_from_a_fuller_solution_on_the_Cartesian_axes_at_5_to_20_nm_percent": {"r²SCAN": 1.0, "PBEsol": 0.7, "RPBE": 0.9}, "widths_nm": [2, 3, 4, 5, 7, 10, 15, 20, 30, 50], "mean_resistivity_uohm_cm": {"r²SCAN": {"bulk": 7.07, "film": [35.1, 27.0, 22.6, 19.9, 16.6, 13.9, 11.7, 10.6, 9.36, 8.39], "line": [76.3, 53.6, 42.2, 35.3, 27.3, 21.2, 16.5, 14.0, 11.6, 9.69]}, "PBEsol": {"bulk": 7.32, "film": [34.7, 26.7, 22.5, 19.8, 16.5, 13.9, 11.8, 10.7, 9.52, 8.59], "line": [74.1, 52.2, 41.2, 34.5, 26.8, 21.0, 16.3, 14.0, 11.7, 9.83]}, "RPBE": {"bulk": 9.31, "film": [39.6, 30.7, 26.0, 23.0, 19.4, 16.5, 14.1, 12.9, 11.6, 10.6], "line": [81.5, 57.8, 45.9, 38.6, 30.3, 23.9, 18.9, 16.4, 13.9, 12.0]}}, "least_and_most_of_the_orientations_tried_in_r²SCAN_uohm_cm": {"film": {"5 nm": [13.8, 28.6], "10 nm": [10.2, 19.0], "20 nm": [8.16, 13.7]}, "line": {"5 nm": [24.8, 46.5], "10 nm": [15.7, 27.3], "20 nm": [10.9, 17.6]}}, "by_top_face_in_r²SCAN_uohm_cm": {"(0001), with the current along [11-20]": {"film": {"5 nm": 15.5, "10 nm": 10.9, "20 nm": 8.41}, "line": {"5 nm": 28.3, "10 nm": 17.2, "20 nm": 11.5}}, "(0001), with the current at right angles to [11-20]": {"film": {"5 nm": 15.5, "10 nm": 10.9, "20 nm": 8.41}, "line": {"5 nm": 25.8, "10 nm": 16.0, "20 nm": 11.0}}, "(10-10), with the current along [-12-10]": {"film": {"5 nm": 18.3, "10 nm": 12.6, "20 nm": 9.34}, "line": {"5 nm": 28.4, "10 nm": 17.2, "20 nm": 11.5}}, "(10-10), with the current at right angles to [-12-10]": {"film": {"5 nm": 20.9, "10 nm": 15.7, "20 nm": 12.6}, "line": {"5 nm": 30.7, "10 nm": 21.2, "20 nm": 15.6}}, "(11-20), with the current along [0001]": {"film": {"5 nm": 19.7, "10 nm": 15.2, "20 nm": 12.4}, "line": {"5 nm": 30.7, "10 nm": 21.2, "20 nm": 15.6}}, "(11-20), with the current at right angles to [0001]": {"film": {"5 nm": 14.6, "10 nm": 10.9, "20 nm": 8.63}, "line": {"5 nm": 25.8, "10 nm": 16.0, "20 nm": 11.0}}, "(10-11), with the current along [-12-10]": {"film": {"5 nm": 17.5, "10 nm": 12.1, "20 nm": 9.11}, "line": {"5 nm": 28.3, "10 nm": 17.2, "20 nm": 11.4}}, "(10-11), with the current at right angles to [-12-10]": {"film": {"5 nm": 28.2, "10 nm": 18.7, "20 nm": 13.4}, "line": {"5 nm": 45.5, "10 nm": 26.7, "20 nm": 17.1}}}, "mean_resistivity_of_a_10_nm_line": {"range_across_methods_as_percent_of_their_mean": 13.0, "over_copper's_in_the_same_functional": {"r²SCAN": 2.61, "PBEsol": 2.61, "RPBE": 2.76}}, "mean_resistivity_of_a_5_nm_line": {"range_across_methods_as_percent_of_their_mean": 11.0, "over_copper's_in_the_same_functional": {"r²SCAN": 2.43, "PBEsol": 2.41, "RPBE": 2.5}}, "run_times": ["r²SCAN relaxation of the crystal, with a search for lower electronic states, in the DFT code (5 atoms): 43 s on 32 vCPUs (AMD EPYC).", "PBEsol relaxation of the crystal, with a search for lower electronic states, in the DFT code (5 atoms): 169 s on 32 vCPUs (Intel Xeon).", "RPBE relaxation of the crystal, with a search for lower electronic states, in the DFT code (5 atoms): 31 s on 32 vCPUs (AMD EPYC).", "r²SCAN phonons and phonon-limited resistivity, in the DFT code (5 atoms): 80 s on one H100.", "PBEsol phonons and phonon-limited resistivity, in the DFT code (5 atoms): 76 s on one H100.", "RPBE phonons and phonon-limited resistivity, in the DFT code (5 atoms): 69 s on one H100."]}